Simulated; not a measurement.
{"formula": "Li2CeS3", "space_group": "C2/c", "property": "effective masses", "method": {"name": "r²SCAN without spin–orbit coupling or phonons, as the bare bands' conductivity masses, averaged over each edge's carriers at 300 K", "program": "The DFT code and BoltzTraP2 26.3.1"}, "notes": ["A carrier's mass is the harmonic mean over directions.", "The distance to the next band is the least at one k-point, among the states within 0.1 eV of the edge.", "A density-of-states mass gives the effective density of states at 300 K, and can lie under the conductivity mass where a band isn't parabolic.", "Values are capped at 50 mₑ. A heavier mass is only rough, and the interpolation's noise can make it far too light.", "Coordinates of k are in the reciprocal axes of the conventional cell.", "The remaining notes are on the crystal's structure and ground state.", "r²SCAN leaves the 4f electron of trivalent Ce at the Fermi level, which can make an insulator a metal. A partly filled 4f shell has several states in r²SCAN, and a calculation can end in one that is up to 0.1 eV per atom above the lowest.", "The gap in r²SCAN is typically 20 to 30% too narrow, by our tests."], "caution": "Some of these results are doubtful; see the notes after them.", "values": {"electron_mass_mₑ": "over 50", "electron_masses_by_direction_mₑ": {"along c": 42, "along b": "over 50", "normal to the bc plane": "over 50"}, "electron_density_of_states_mass_mₑ": 34, "effective_density_of_conduction_states_at_300_K_per_cm3": 5.1e+21, "conduction_bottom_at": "near k = (0.32, 1, 0.06)", "distance_to_the_next_conduction_band_eV": 0.0, "hole_mass_mₑ": 1.0, "hole_masses_by_direction_mₑ": {"at 9° from [101]": 0.66, "along b": 0.79, "at 11° from [10−1]": 6.2}, "hole_density_of_states_mass_mₑ": 1.4, "effective_density_of_valence_states_at_300_K_per_cm3": 4.2e+19, "valence_top_at": "zone-boundary point k = (0, 1, 0)", "distance_to_the_next_valence_band_eV": 0.19}, "structure": {"cell": {"a": 6.559, "b": 11.591, "c": 6.784, "beta": 109.57}, "sites": [["Li", "4e", 0, 0.2437, 0.25], ["Li", "4e", 0, 0.5819, 0.25], ["Ce", "4e", 0, 0.9122, 0.25], ["S", "4c", 0.25, 0.25, 0], ["S", "8f", 0.2459, 0.08, 0.5012]], "relaxed_in": "r²SCAN", "starting_structure": "a calculated one from the Alexandria database"}, "ground_state": {"method": "r²SCAN", "program": "dft", "energy_above_hull_meV_per_atom": 14, "magnetic_order": "none"}, "notes_on_the_results": {"notes": ["The conduction band comes within 0.02 eV of its bottom at the zone-boundary point k = (0, 1, 0) too.", "Electrons, whose edge lies at a point near k = (0.32, 1, 0.06): 42.3 mₑ along c, 200 along b and 230 normal to the bc plane, with a harmonic mean of 91. Their band comes within 0.02 eV of that edge at the zone-boundary point k = (0, 1, 0), where the gap counts as direct. Their density-of-states mass, with all bands and valleys, is 34.4 mₑ. At the edge's own wavevector, the next band lies 0.08 eV higher. Among the states within 0.1 eV of the edge, that vertical distance falls to zero.", "HSE06 puts the conduction bottom at Γ, so the electrons' masses may differ from these.", "The conduction band may be cerium's 4f, which r²SCAN misplaces.", "A check of the slopes at some points suggests that the interpolation makes the electrons about 8% too heavy.", "The remaining notes are on the crystal's structure and ground state.", "Its Ce comes out tetravalent, with no moment, which is doubtful in a compound without N, O, F or Cl: in our tests Ce was trivalent in all 30 such compounds that had a gap and a measured structure, though most of their formulas ask for that. So the real crystal, if it exists, may have moments on Ce, and then a narrower gap or none, whatever the method's usual error."], "on_the_method": {"known_error": "We have no test on bands as narrow as its electrons', whose masses depend strongly on the functional, and whose real carriers often hop as small polarons."}}, "run_times": {"this_property": ["r²SCAN single point with band energies, 5 runs (12 atoms, 36 k-points): from 7 s (bands at 293 k-points) to 16 s (bands at 77 k-points) on 16 vCPUs, summing to 50 s.", "r²SCAN single point with band energies (12 atoms, 36 k-points, bands at 1 k-point): 9 s on 4 vCPUs (Intel Xeon).", "BoltzTraP2, band interpolation and Boltzmann transport (12 atoms, 18 bands, 591 irreducible k-points): 14 s on 4 vCPUs (Intel Xeon).", "Together these used 15 vCPU-minutes."]}}